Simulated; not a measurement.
{"formula": "Ti4N3", "space_group": "Cmmm", "property": "orbital make-up of the electronic states", "method": {"name": "r²SCAN, with Löwdin's projections of the states", "program": "our DFT code", "known_error": "In our tests on 61 crystals, our DFT code and VASP agreed within 0.05 eV on a centre and 1 point on a share nine times in ten, but another choice of orbitals often changes a share by 10 to 60% of itself, and typically moves a centre by 0.1 eV, or by 0.3 for an early metal's d and 0.7 for a metal's p."}, "notes": ["Our DFT code projects the states on free atoms' orbitals, made orthogonal by Löwdin's method, and our own script averages over energy, so counts and shares are approximate.", "A shell's centre is the mean energy of the middle 80% of its filled states, over all its element's atoms, and its marks are the means around their 10% and 90% points. Its count includes its share of the bonds, so a formally empty shell has one too.", "What a shell has below the lowest energy that is counted, as in the 2s bands of N, O and F, is left out, so its count can be short.", "Energies are from the Fermi level, and states are counted down to −12 eV. A shell may have gaps between its marks, so its centre is a mean and needn't be a level. Weight in a distant band can pull a mark far out, and the centre too.", "Densities of states are of both spins, and are converged to about 5%, except beside narrow peaks and in dips. Those at the Fermi level are averaged over about 0.1 eV, so beside a steep edge they take in its tail.", "The rest of the states lies in shells that aren't named, such as most elements' outer s, or in no orbital, as between the atoms. Most metals' empty p shells aren't projected on, so their neighbours' counts and shares take in part of that weight."], "values": {"filled_shells": {"Ti 3d": {"electrons_per_atom": 2.6, "centre_eV": -3.14, "lower_mark_eV": -6.5, "upper_mark_eV": -0.4}, "N 2p": {"electrons_per_atom": 4.2, "centre_eV": -5.62, "lower_mark_eV": -7.1, "upper_mark_eV": -4.1}}, "states_at_the_fermi_level_per_eV_per_atom": 0.52, "mean_states_per_eV_per_atom_in_ranges_from_the_fermi_level": {"−1.5 to 0 eV": 0.38, "−0.3 to 0 eV": 0.45, "0 to 0.3 eV": 0.55, "0 to 1.5 eV": 0.65}, "shares_at_the_fermi_level_percent": {"Ti 3d": 90, "N 2p": 7, "the rest": 3}, "states_at_the_fermi_level_per_eV_per_atom_of_its_element": {"Ti 3d": 0.82, "N 2p": 0.079}}, "structure": {"cell": {"a": 5.959, "b": 8.399, "c": 2.999}, "sites": [["Ti", "4g", 0.2607, 0, 0], ["Ti", "4j", 0, 0.2551, 0.5], ["N", "2c", 0.5, 0, 0.5], ["N", "4e", 0.25, 0.25, 0]], "relaxed_in": "r²SCAN", "starting_structure": "a calculated one from the Alexandria database"}, "ground_state": {"method": "r²SCAN", "program": "our DFT code", "energy_above_hull_meV_per_atom": 14, "magnetic_order": "none"}, "notes_on_the_results": {"notes": ["Within 1.5 eV of the Fermi level the density of states, per eV and atom and averaged over about 0.1 eV, is highest (0.86) at +1.20 eV. Within 1.5 eV of the Fermi level it is lowest (0.29) at −0.45 eV."]}, "run_times": {"this_property": ["Our DFT code, r²SCAN single point with density of states (7 atoms, 588 k-points, 4,312-point k-mesh for the density of states): 11 s on 16 vCPUs (AMD EPYC)."]}}